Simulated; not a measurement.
{"formula": "MgCdBr4", "space_group": "R-3m", "property": "Bader charges", "method": {"name": "r²SCAN+rVV10, with Bader's analysis of the density", "program": "our DFT code", "known_error": "In our tests on over 100 crystals, our DFT code's and VASP's mean charges of an element differed by 0.01 e in the median, and by about 0.3 e at most, in perchlorates, where our DFT code's match a calculation with all the electrons."}, "notes": ["Sites are numbered by element in the order of the structure's list, and are given only where an element's atoms differ by 0.05 e or more.", "A Bader charge is not an oxidation state: in a salt it's usually smaller, and in an alloy it also counts how the atoms share the space.", "Our own script averages the atoms' charges, and gives any maximum of the density on a bond between two like atoms of a non-metal or metalloid to those atoms.", "The remaining notes are on the crystal's structure and ground state.", "The gap of a halide in r²SCAN+rVV10 is typically 25 to 35% too narrow, by our tests."], "values": {"mean_charges_e": {"Mg": 1.71, "Cd": 1.07, "Br": -0.7}, "charges_of_unlike_sites_e": {"Br1": -0.54, "Br2": -0.86}, "mean_basin_volumes_Å3": {"Mg": 6.0, "Cd": 16.5, "Br": 35.8}}, "structure": {"cell": {"a": 3.902, "c": 37.805}, "sites": [["Mg", "3a", 0, 0, 0], ["Cd", "3b", 0, 0, 0.5], ["Br", "6c", 0, 0, 0.1242], ["Br", "6c", 0, 0, 0.2944]], "relaxed_in": "r²SCAN+rVV10", "starting_structure": "a calculated one, made by putting other elements into a structure from the Materials Project or the Crystallography Open Database and relaxing it with the learned potential PET-OMat"}, "ground_state": {"method": "r²SCAN+rVV10", "program": "our DFT code", "energy_above_hull_meV_per_atom": 5, "magnetic_order": "none"}, "run_times": {"this_property": ["Our DFT code, r²SCAN+rVV10 single point with Bader charges (6 atoms, 256 k-points): 17 s on 4 vCPUs (Intel Xeon)."]}}